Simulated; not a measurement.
{"formula": "Ba2AcUO6", "space_group": "P2_1/c", "property": "relaxed structure and formation energy", "method": {"name": "r²SCAN+U (U = 1 eV on uranium)", "program": "dft", "known_error": "On oxides and halides of Ce and uranium in our tests, it missed measured formation enthalpies by 0.04 eV per atom on average."}, "notes": ["A learned potential took the relaxation's first steps, and DFT finished it. No distortion of lower symmetry was looked for, except any that an order of spins or orbitals brings, so the crystal may be unstable against one.", "The values with spin–orbit coupling rest on a further run, with no atom moved and the spins started along c. All the others leave it out.", "The hull is built from a list of measured and predicted phases of these elements, in the same method. Most of those were relaxed by a learned potential and then loosely by DFT, which in a few left the potential's cell as it was.", "The energies of the metals with a U, and of O₂, F₂ and Cl₂, each have a shift that is fitted to measured formation enthalpies.", "A label such as O1 counts that element's sites, in the structure's order.", "The formation energy is relative to bcc Ba, fcc Ac, uranium's fitted energy and O₂'s fitted energy.", "The moments on uranium are the spins alone, without the orbital moment, which opposes the spin and is usually as large or larger. The real moments on uranium, and their order, may be quite different, or they may vanish.", "Actinium and uranium have no stable isotopes, so this crystal is radioactive.", "The formation energy isn't corrected for spin–orbit coupling.", "In our tests on UO₂, CeO₂ and CeF₃, the gap in r²SCAN+U was about 1 to 3 eV too narrow (against the measured gaps in Chen and Kaltsoyannis, J. Phys. Chem. C 126, 11426, 2022; Lukens et al., Chemical Science, 2023; and Itoh et al., Journal of Luminescence, 2009).", "With spin–orbit coupling a gap in r²SCAN+U is usually too narrow, so it needn't be nearer the real one than the gap without.", "r²SCAN+U can choose the wrong magnetic order, or give one to a crystal that really has none."], "caution": "Some of these results are doubtful; see the notes after them.", "structure": {"cell": {"a": 6.335, "b": 6.404, "c": 10.962, "beta": 124.91}, "sites": [["Ba", "4e", 0.2596, 0.0344, 0.7495], ["Ac", "2a", 0, 0, 0], ["U", "2d", 0.5, 0, 0.5], ["O", "4e", 0.1739, 0.0345, 0.2693], ["O", "4e", 0.2764, 0.6926, 0.0481], ["O", "4e", 0.3655, 0.2269, 0.0557]], "relaxed_in": "r²SCAN+U (U = 1 eV on uranium)", "before_relaxation": {"source": "a calculated one from the Alexandria database", "space_group": "P2_1/c", "cell": {"a": 6.372, "b": 6.444, "c": 11.03, "beta": 124.9}, "sites": [["Ba", "4e", 0.2596, 0.034, 0.7496], ["Ac", "2a", 0, 0, 0], ["U", "2d", 0.5, 0, 0.5], ["O", "4e", 0.1772, 0.0328, 0.2692], ["O", "4e", 0.2768, 0.6947, 0.0466], ["O", "4e", 0.3614, 0.2286, 0.0537]]}}, "values": {"formation_energy_eV_per_atom": -3.496, "energy_above_hull_meV_per_atom": 0, "band_gap_eV": 2.66, "gap_is_direct": true, "least_direct_gap_eV": 2.66, "density_g_per_cm3": 7.61, "volume_Å3_per_atom": 18.23, "magnetic_order": "ferromagnetic", "kind_of_order_is_decided_in_this_method": false, "net_moment_μB_per_formula_unit": 1.0, "band_gap_with_spin_orbit_eV": 2.44, "dimensions_of_bonding": 3, "is_polar": false, "nearest_neighbours_Å": {"U–O": 2.16, "Ac–O": 2.48, "Ba–O": 2.67}, "neighbours": {"Ba": "8 O at 2.67 to 3.26 Å [2 more O at 3.71 to 3.74 Å]", "Ac": "6 O (2 at 2.48 and 4 at 2.50 Å) [AcO₆ octahedron, angles 87 to 93°]", "U": "6 O (2 at 2.16, 2 at 2.17 and 2 at 2.18 Å) [UO₆ octahedron]", "O1": "1 U at 2.17 Å, 1 Ac at 2.50 Å and 2 Ba at 2.67 and 2.85 Å", "O2": "1 U at 2.16 Å, 1 Ac at 2.48 Å and 3 Ba (1 at 2.70, 1 at 3.03 and 1 at 3.24 Å)", "O3": "1 U at 2.18 Å, 1 Ac at 2.50 Å and 3 Ba (1 at 2.68, 1 at 2.99 and 1 at 3.26 Å)"}, "shortest_distances_of_other_pairs_Å": {"Ba–Ac": 3.73, "Ba–U": 3.74}, "lowest_mixture_of_other_formulas": [{"formula": "Ac3UO7", "space_group": "Cmcm", "share_of_atoms": 0.367, "formation_energy_eV_per_atom": -3.789, "structure_is_from": "Alexandria"}, {"formula": "Ba3UO6", "space_group": "P2_1/c", "share_of_atoms": 0.333, "formation_energy_eV_per_atom": -3.296, "structure_is_by_analogy": true}, {"formula": "Ba2UO4", "space_group": "Pbam", "share_of_atoms": 0.233, "formation_energy_eV_per_atom": -3.29, "structure_is_from": "Alexandria"}, {"formula": "BaO", "space_group": "Fm-3m", "share_of_atoms": 0.067, "formation_energy_eV_per_atom": -2.833, "structure_is_from": "the Materials Project"}], "energy_above_that_mixture_meV_per_atom": -51}, "notes_on_the_results": {"notes": ["One compound that might be among its lowest competing phases, Ba₁₇U₁₁O₄₂ (from the Materials Project, space group P-1, with 70 atoms in its primitive cell), went uncalculated, so the energy above the hull may be too low.", "Another state ties with parallel spins, which are shown by convention.", "The lowest orders that were compared lie within 1 meV per magnetic atom of each other, so in this method the crystal would order only below about 10 K, if at all, unless other pairs of spins couple more strongly.", "Through its 8 O, Ba shares faces with 1 Ac and 1 U, edges with 4 Ba, 2 Ac and 2 U, and corners with 6 Ba, 1 Ac and 1 U. Through its 6 O, Ac shares faces with 2 Ba, edges with 4 Ba, and corners with 2 Ba and 6 U. Through its 6 O, U shares faces with 2 Ba, edges with 4 Ba, and corners with 2 Ba and 6 Ac.", "Learned potentials relaxed some other structures of this formula and put them higher, and DFT didn't calculate them. The nearest is in space group Fm-3m, and is estimated to lie about 100 meV per atom higher.", "The relaxed crystal is itself among the listed phases, one from Alexandria.", "The magnetic order is undecided, since the lowest states are too close to rank with confidence.", "The gap depends on the order: in r²SCAN+U and on the same k-points, another state, with opposed spins and no net moment, has a gap that is 0.11 eV wider.", "Occupations of the f shells' natural orbitals, out of 1 for each spin, with U = 1 eV on uranium: U, majority 1.00, 0.24, 0.23, 0.22, 0.08 × 2, 0.07 and minority 0.18, 0.17 × 2, 0.08 × 2, 0.07, 0.00. These 5f orbitals are found without spin–orbit coupling, which would mix them, so the real states are combinations of them.", "The electrons with a U may settle in several states, and this is the lowest that a search found in this cell.", "The band gap is direct, at the zone-boundary point k = (0.5, 0, 0). Both edges of the gap belong to the majority spin. The valence bands are as high at Γ, to within 0.01 eV. Here k is in the reciprocal axes of the conventional cell."]}, "run_times": {"relaxation_and_ground_state": ["The learned potential PET-OMat, first guess at the structure, which DFT may not use (20 atoms): 6 s on 4 vCPUs (AMD EPYC).", "r²SCAN+U single point, 11 runs (spin-polarised): from 20 s (20 atoms, 36 k-points) to 95 s (40 atoms, 54 k-points) on 16 vCPUs (Intel Xeon), summing to 8.4 min.", "r²SCAN+U single point, 7 runs (20 atoms, light settings): from 9 s (18 k-points) to 27 s (24 k-points, spin-polarised) on 4 vCPUs (AMD EPYC), summing to 2.4 min.", "r²SCAN+U search for the lowest filling of the orbitals, 2 runs (20 atoms, 8 k-points, spin-polarised, light settings): 15 s to 3.6 min each on 4 vCPUs.", "r²SCAN+U relaxation (20 atoms, 36 k-points, spin-polarised, 6 steps): 1.9 min on 16 vCPUs (Intel Xeon).", "r²SCAN+U single point with band energies, 3 runs (20 atoms, spin-polarised): from 27 s (18 k-points, bands at 15 k-points) to 83 s (108 k-points, bands at 20 k-points) on 16 vCPUs (Intel Xeon), summing to 3.1 min.", "r²SCAN+U+SOC single point with band energies, 2 runs (20 atoms, 18 k-points): 3.2 min (bands at 15 k-points) and 22 min (with a search for the band edges over many further k-points) on 16 vCPUs (Intel Xeon).", "Together these used 11 vCPU-hours."]}}